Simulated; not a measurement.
{"formula": "CuGaAl", "space_group": "P4_2/mmc", "property": "relaxed structure and formation energy", "method": {"name": "r²SCAN", "program": "dft", "known_error": "On alloys and other crystals with few anions or none in our tests, it missed measured formation enthalpies by 0.05 eV per atom and volumes by 1.5% on average. Its competing phases and elements may have used any of our builds. Put on one zero, their energies agreed within 0.13 meV per atom in nine of ten, but about one magnetic run in fifty ended in another state."}, "notes": ["A learned potential took the relaxation's first steps, and DFT finished it. No distortion of lower symmetry was looked for, except any that an order of spins or orbitals brings, so the crystal may be unstable against one.", "The hull is built from a list of measured and predicted phases of these elements, in the same method. Most of those were relaxed by a learned potential and then loosely by DFT, which in a few left the potential's cell as it was.", "In our tests the cohesive energies of 22 transition metals missed by 0.4 eV per atom on average, and a compound carries its elements' errors in proportion.", "The states at the Fermi level are averaged over about 0.1 eV.", "The formation energy is relative to fcc Cu, α-Ga and fcc Al."], "values": {"formation_energy_eV_per_atom": -0.157, "energy_above_hull_meV_per_atom": 10, "cohesive_energy_eV_per_atom": 3.6, "band_gap_eV": 0.0, "states_at_fermi_level_per_eV_per_atom": 0.28, "unenhanced_sommerfeld_coefficient_mJ_per_K2_per_mol_of_atoms": 0.65, "density_g_per_cm3": 5.66, "volume_Å3_per_atom": 15.66, "magnetic_order": "none", "dimensions_of_bonding": 3, "is_polar": false, "nearest_neighbours_Å": {"Cu–Al": 2.48, "Cu–Ga": 2.48}, "neighbours": {"Cu": "4 Ga at 2.48 Å and 4 Al at 2.48 Å", "Ga": "4 Cu at 2.48 Å, 4 Al at 2.85 Å and 2 Ga at 2.89 Å", "Al": "4 Cu at 2.48 Å, 4 Ga at 2.85 Å and 2 Al at 2.89 Å"}, "lowest_mixture_of_other_formulas": [{"formula": "CuAl", "space_group": "C2/m", "share_of_atoms": 0.667, "formation_energy_eV_per_atom": -0.238, "structure_is_from": "the Materials Project"}, {"formula": "Ga", "share_of_atoms": 0.333}], "energy_above_that_mixture_meV_per_atom": 1}, "structure": {"cell": {"a": 4.031, "c": 5.785}, "sites": [["Cu", "2c", 0, 0.5, 0], ["Ga", "2e", 0, 0, 0.25], ["Al", "2f", 0.5, 0.5, 0.25]], "relaxed_in": "r²SCAN", "before_relaxation": {"source": "a calculated one from the Open Quantum Materials Database", "space_group": "P4_2/mmc", "cell": {"a": 4.093, "c": 5.813}, "sites": [["Cu", "2c", 0, 0.5, 0], ["Ga", "2e", 0, 0, 0.25], ["Al", "2f", 0.5, 0.5, 0.25]]}}, "notes_on_the_results": {"notes": ["The crystal lies 10 meV per atom above another structure of this formula, one from Alexandria in space group F-43m. That structure has a formation energy of −0.168 eV per atom and 15.6 Å³ per atom, and is listed with 3 atoms in its primitive cell. On its own mesh of k-points, that structure's gap is zero in r²SCAN.", "No lower state came from starting with parallel spins."]}, "run_times": {"relaxation_and_ground_state": ["The learned potential PET-MAD, first guess at the structure, which DFT may not use (6 atoms): 12 s on 4 vCPUs (AMD EPYC).", "r²SCAN single point, 5 runs (6 atoms): from 7 s (360 k-points, light settings) to 14 s (96 k-points, spin-polarised) on 4 vCPUs (Intel Xeon), summing to 51 s.", "r²SCAN relaxation (6 atoms, 392 k-points, 5 steps): 10 s on 4 vCPUs (Intel Xeon).", "r²SCAN relaxation (6 atoms, 864 k-points, 4 steps): 10 s on 16 vCPUs (Intel Xeon).", "r²SCAN single point with band energies (6 atoms, 490 k-points, bands at 205 k-points): 12 s on 4 vCPUs (Intel Xeon).", "Together these used 8.3 vCPU-minutes."]}}